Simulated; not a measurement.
{"formula": "Cs2AgErCl6", "space_group": "Fm-3m", "property": "effective masses", "method": {"name": "r²SCAN+rVV10 without spin–orbit coupling or phonons, as the bare bands' conductivity masses, averaged over each edge's carriers at 300 K", "program": "Our DFT code and BoltzTraP2 26.3.1", "known_error": "We have no test with 4f electrons in the core, and in our tests against HSE06 with spin–orbit coupling, r²SCAN's mean masses were 8% off for the electrons of 12 semiconductors and 13% off for the holes of nine, which were mostly too light."}, "notes": ["The distance to the next band is the least at one k-point, among the states within 0.1 eV of the edge.", "Real 4f levels, which are left out, can lie within the gap, and then take the place of a band edge.", "Spin–orbit coupling splits a degenerate valence top, and in our tests on nine cubic crystals made the holes' density-of-states mass 1.8 times lighter.", "The remaining notes are on the crystal's structure and ground state.", "Er is calculated as trivalent, with its 4f electrons held in the core, so their moment and levels are left out. Its PAW file is pslibrary's, regenerated with an added f projector that was set by agreement with VASP.", "r²SCAN+rVV10 puts Cu's and Ag's filled d levels too high, so such a compound's gap is typically 1 to 2 eV too narrow, and can close."], "values": {"electron_mass_mₑ": 0.39, "electron_density_of_states_mass_mₑ": 0.38, "effective_density_of_conduction_states_at_300_K_per_cm3": 5.8e+18, "conduction_bottom_at": "Γ", "distance_to_the_next_conduction_band_eV": 0.33, "hole_mass_mₑ": 1.1, "hole_density_of_states_mass_mₑ": 8.9, "effective_density_of_valence_states_at_300_K_per_cm3": 6.7e+20, "valence_top_at": "L", "distance_to_the_next_valence_band_eV": 0.0}, "structure": {"cell": {"a": 10.576}, "sites": [["Cs", "8c", 0.25, 0.25, 0.25], ["Ag", "4a", 0, 0, 0], ["Er", "4b", 0.5, 0.5, 0.5], ["Cl", "24e", 0.2551, 0, 0]], "relaxed_in": "r²SCAN+rVV10", "starting_structure": "a calculated one from the Alexandria database"}, "ground_state": {"method": "r²SCAN+rVV10", "program": "our DFT code", "energy_above_hull_meV_per_atom": 0, "magnetic_order_without_4f_moments": "none"}, "notes_on_the_results": {"notes": ["Two bands meet at the valence top, to within 5 meV."]}, "run_times": {"this_property": ["Our DFT code, r²SCAN+rVV10 single point with band energies (10 atoms, 3×3×3 k-mesh, bands at 16 k-points): 12 s on 4 vCPUs (Intel Xeon).", "Our DFT code, r²SCAN+rVV10 single point with band energies, 5 runs (10 atoms, 3×3×3 k-mesh): from 7 s (bands at 107 k-points) to 21 s (bands at 320 k-points) on 16 vCPUs (Intel Xeon), summing to 65 s.", "BoltzTraP2, band interpolation and Boltzmann transport (10 atoms, 6 bands, 426 irreducible k-points): 13 s on 4 vCPUs (Intel Xeon).", "Together these used 19 vCPU-minutes."]}}